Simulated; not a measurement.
{"formula": "C2H10N2S4W", "space_group": "P2_12_12_1", "property": "orbital make-up of the electronic states", "method": {"name": "r²SCAN+rVV10, with Löwdin's projections of the states", "program": "our DFT code", "known_error": "In our tests on 61 crystals, our DFT code and VASP agreed within 0.05 eV on a centre and 1 point on a share nine times in ten, but another choice of orbitals often changes a share by 10 to 60% of itself, and typically moves a centre by 0.1 eV, or by 0.3 for an early metal's d and 0.7 for a metal's p."}, "notes": ["Our DFT code projects the states on free atoms' orbitals, made orthogonal by Löwdin's method, and our own script averages over energy, so counts and shares are approximate.", "A shell's centre is the mean energy of the middle 80% of its filled states, over all its element's atoms, and its marks are the means around their 10% and 90% points. Its count includes its share of the bonds, so a formally empty shell has one too.", "Energies are from the valence-band top, and states are counted down to −12 eV. A shell may have gaps between its marks, so its centre is a mean and needn't be a level. Weight in a distant band can pull a mark far out, and the centre too.", "The shares of the highest filled and the lowest empty state are means over any states that are degenerate with them. Those within 0.3 eV can differ, since a flatter band nearby can outweigh that state.", "The rest of the states lies in shells that aren't named, such as most elements' outer s, or in no orbital, as between the atoms. Most metals' empty p shells aren't projected on, so their neighbours' counts and shares take in part of that weight.", "These states are calculated without spin–orbit coupling, which would split W 5d.", "The remaining notes are on the crystal's structure and ground state.", "In a crystal of molecules, the gap in r²SCAN+rVV10 was typically 35 to 45% narrower than by G₀W₀ in our tests."], "caution": "Some of these results are doubtful; see the notes after them.", "structure": {"cell": {"a": 8.625, "b": 9.264, "c": 11.662}, "sites": [["N", "4a", 0.0671, 0.0582, 0.1648], ["N", "4a", 0.0733, 0.9593, 0.6325], ["H", "4a", 0.0304, 0.5633, 0.2843], ["H", "4a", 0.0186, 0.491, 0.9185], ["H", "4a", 0.0342, 0.0272, 0.0828], ["H", "4a", 0.0323, 0.9328, 0.7132], ["H", "4a", 0.1133, 0.1608, 0.1619], ["H", "4a", 0.1201, 0.8686, 0.5939], ["H", "4a", 0.1132, 0.8546, 0.2322], ["H", "4a", 0.124, 0.1727, 0.6754], ["H", "4a", 0.2141, 0.9979, 0.2994], ["H", "4a", 0.2228, 0.1083, 0.5537], ["W", "4a", 0.228, 0.5487, 0.6036], ["C", "4a", 0.1776, 0.9538, 0.2171], ["C", "4a", 0.1864, 0.0803, 0.6405], ["S", "4a", 0.0028, 0.4379, 0.5936], ["S", "4a", 0.0873, 0.6122, 0.0853], ["S", "4a", 0.2465, 0.7108, 0.4664], ["S", "4a", 0.2501, 0.6549, 0.7705]], "relaxed_in": "r²SCAN+rVV10", "starting_structure": "a measured one from the Crystallography Open Database"}, "values": {"filled_shells": {"N 2p": {"electrons_per_atom": 3.9, "centre_eV": -8.48, "lower_mark_eV": -10.3, "upper_mark_eV": -5.3}, "H 1s": {"electrons_per_atom": 0.6, "centre_eV": -7.24, "lower_mark_eV": -10.8, "upper_mark_eV": -4.5}, "W 5d": {"electrons_per_atom": 4.6, "centre_eV": -2.91, "lower_mark_eV": -8.1, "upper_mark_eV": -2.4}, "C 2p": {"electrons_per_atom": 2.9, "centre_eV": -6.18, "lower_mark_eV": -9.8, "upper_mark_eV": -4.5}, "S 3p": {"electrons_per_atom": 4.6, "centre_eV": -1.67, "lower_mark_eV": -3.0, "upper_mark_eV": -0.3}}, "shares_within_0.3_eV_of_the_valence_band_top_percent": {"S 3p": 97, "W 5d": 1, "C 2p": 1, "N 2p": 1, "the rest": 1}, "shares_within_0.3_eV_of_the_conduction_band_bottom_percent": {"W 5d": 53, "S 3p": 36, "H 1s": 3, "C 2p": 1, "the rest": 7}, "shares_of_the_highest_filled_state_percent": {"S 3p": 98, "N 2p": 1, "the rest": 1}, "shares_of_the_lowest_empty_state_percent": {"W 5d": 54, "S 3p": 33, "H 1s": 4, "C 2p": 1, "the rest": 8}}, "ground_state": {"method": "r²SCAN+rVV10", "program": "our DFT code", "energy_above_hull_meV_per_atom": 51, "magnetic_order": "none"}, "notes_on_the_results": {"notes": ["What a shell has below the lowest energy that is counted, as in the 2s bands of N, O and F, is left out, so its count can be short. That limit may run through a band here, so the marks and centres of N 2p and H 1s may depend on it."]}, "run_times": {"this_property": ["Our DFT code, r²SCAN+rVV10 single point with density of states (76 atoms, 3×3×3 k-mesh, 210-point k-mesh for the density of states): 5.4 min on 16 vCPUs (Intel Xeon)."]}}